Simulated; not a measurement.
{"formula": "Sc2Ti2CBi2", "space_group": "I4/mmm", "property": "orbital make-up of the electronic states", "method": {"name": "r²SCAN, with Löwdin's projections of the states", "program": "our DFT code", "known_error": "In our tests on 61 crystals, our DFT code and VASP agreed within 0.05 eV on a centre and 1 point on a share nine times in ten, but another choice of orbitals often changes a share by 10 to 60% of itself, and typically moves a centre by 0.1 eV, or by 0.3 for an early metal's d and 0.7 for a metal's p."}, "notes": ["Our DFT code projects the states on free atoms' orbitals, made orthogonal by Löwdin's method, and our own script averages over energy, so counts and shares are approximate.", "A shell's centre is the mean energy of the middle 80% of its filled states, over all its element's atoms, and its marks are the means around their 10% and 90% points. Its count includes its share of the bonds, so a formally empty shell has one too.", "Energies are from the Fermi level, and states are counted down to −17 eV. A shell may have gaps between its marks, so its centre is a mean and needn't be a level. Weight in a distant band can pull a mark far out, and the centre too.", "Densities of states are of both spins, and are converged to about 5%, except beside narrow peaks and in dips. Those at the Fermi level are averaged over about 0.1 eV, so beside a steep edge they take in its tail.", "The rest of the states lies in shells that aren't named, such as most elements' outer s, or in no orbital, as between the atoms. Most metals' empty p shells aren't projected on, so their neighbours' counts and shares take in part of that weight.", "The d shell of Sc is wide enough to take in part of the neighbours' states, so its weight in the filled states and at the Fermi level can be too high.", "These states are calculated without spin–orbit coupling, which would split Bi 6p."], "caution": "The crystal's structure or ground state is in some doubt; see the notes after the results.", "structure": {"cell": {"a": 4.31, "c": 14.97}, "sites": [["Sc", "4e", 0, 0, 0.1501], ["Ti", "4c", 0, 0.5, 0], ["C", "2a", 0, 0, 0], ["Bi", "4e", 0, 0, 0.3556]], "relaxed_in": "r²SCAN", "starting_structure": "a calculated one from the Alexandria database"}, "values": {"filled_shells": {"Sc 3d": {"electrons_per_atom": 1.9, "centre_eV": -2.38, "lower_mark_eV": null, "upper_mark_eV": -0.2}, "Ti 3d": {"electrons_per_atom": 2.9, "centre_eV": -2.17, "lower_mark_eV": -5.9, "upper_mark_eV": -0.3}, "C 2p": {"electrons_per_atom": 3.5, "centre_eV": -3.65, "lower_mark_eV": -5.2, "upper_mark_eV": -2.4}, "Bi 6s": {"electrons_per_atom": 1.7, "centre_eV": -11.85, "lower_mark_eV": -12.4, "upper_mark_eV": -10.5}, "Bi 6p": {"electrons_per_atom": 3.9, "centre_eV": -3.46, "lower_mark_eV": -5.1, "upper_mark_eV": -2.3}}, "states_at_the_fermi_level_per_eV_per_atom": 0.56, "mean_states_per_eV_per_atom_in_ranges_from_the_fermi_level": {"−1.5 to 0 eV": 0.4, "−0.3 to 0 eV": 0.56, "0 to 0.3 eV": 0.64, "0 to 1.5 eV": 0.85}, "shares_at_the_fermi_level_percent": {"Ti 3d": 44, "Sc 3d": 40, "Bi 6p": 6, "C 2p": 4, "the rest": 6}, "states_at_the_fermi_level_per_eV_per_atom_of_its_element": {"Sc 3d": 0.79, "Ti 3d": 0.87, "C 2p": 0.14, "Bi 6s": 0.007, "Bi 6p": 0.11}}, "ground_state": {"method": "r²SCAN", "program": "our DFT code", "energy_above_hull_meV_per_atom": 88, "magnetic_order": "antiferromagnetic"}, "notes_on_the_results": {"notes": ["Part of Sc 3d lies far down, among the s bands, which pull its lower mark down to −7.1 eV, so that isn't given as a value.", "Within 1.5 eV of the Fermi level the density of states, per eV and atom and averaged over about 0.1 eV, is highest (1.18) at the upper end of that range. Within 1.5 eV of the Fermi level it is lowest (0.053) at −1.25 eV.", "The remaining notes are on the crystal's structure and ground state.", "Only some starts reach its moments, and DFT often gives such a metal moments that the real one lacks, so this one's may not be real."]}, "run_times": {"this_property": ["Our DFT code, r²SCAN single point with density of states (14 atoms, 294 k-points, 1,584-point k-mesh for the density of states, spin-polarised): 2.3 min on 16 vCPUs (AMD EPYC)."]}}